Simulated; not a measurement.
{"material": "amorphous Si₂₅Sb₇Te₆₈", "nominal_atomic_percent": {"Sb": 7.0, "Si": 25.0, "Te": 68.0}, "how_its_cells_were_made": "A learned potential (a NEP) cooled 6 melts of about 100 atoms (starting temperature 1200 K) at 0.7 K/ps, under 0.3 GPa, and another, PET-MAD, annealed them. VASP, in r²SCAN+rVV10 without spin, then relaxed each glass's atoms and volume at 0 K. The melts were cooled under a load, which was chosen to bring six trial glasses near their measured densities. So fast a quench leaves more disorder than a real glass has, and the composition may really crystallise or unmix.", "cell": "Number 6 of 6. One cell's values scatter about the glass's.", "atoms_in_the_cell": {"Sb": 8, "Si": 25, "Te": 69}, "structure": {"method": "A learned potential's quench, last relaxed in r²SCAN+rVV10 by our DFT code.", "cubic_cell_side_angstrom": 15.513, "positions_angstrom": {"Sb": [[4.4, 9.33, 0.81], [2.07, 12.97, 5.59], [14.95, 15.15, 10.64], [14.53, 15.46, 7.04], [6.73, 1.71, 14.16], [4.28, 4.73, 4.72], [7.25, 10.99, 10.43], [10.82, 13.96, 7.08]], "Si": [[9.42, 11.31, 4.67], [7.78, 6.66, 9.97], [14.21, 10.99, 0.97], [2.01, 1.62, 8.46], [6.29, 7.71, 13.2], [14.09, 8.05, 8.23], [6.98, 14.06, 12.29], [10.23, 6.37, 2.71], [12.07, 3.2, 2.29], [4.03, 10.26, 4.54], [10.29, 0.91, 0.12], [1.43, 8.72, 10.26], [9.64, 4.23, 7.75], [10.03, 9.29, 7.95], [0.81, 3.58, 3.08], [1.33, 2.06, 4.77], [14.89, 13.38, 13.5], [4.25, 8.8, 12.5], [10.4, 2.0, 7.95], [5.68, 11.91, 4.49], [11.65, 4.29, 0.21], [12.38, 11.07, 15.04], [4.83, 4.56, 11.66], [13.15, 7.64, 0.43], [2.62, 7.28, 13.22]], "Te": [[7.44, 4.36, 6.48], [12.42, 7.57, 2.83], [3.91, 13.28, 1.49], [0.46, 8.43, 12.56], [1.81, 5.74, 3.86], [6.38, 12.05, 2.04], [8.59, 0.56, 12.25], [8.42, 8.2, 11.9], [13.74, 5.42, 14.88], [8.37, 7.64, 3.8], [3.84, 10.8, 13.93], [9.6, 5.73, 0.36], [4.45, 2.27, 8.28], [9.95, 13.66, 4.2], [5.05, 2.15, 11.04], [10.27, 4.09, 3.94], [11.68, 0.99, 6.01], [7.4, 11.18, 6.17], [13.94, 4.06, 3.74], [11.42, 8.8, 14.52], [1.16, 13.17, 11.73], [6.99, 8.53, 15.46], [15.07, 10.15, 9.23], [13.47, 12.87, 6.95], [9.11, 10.02, 2.48], [5.43, 4.43, 2.11], [1.86, 6.72, 8.77], [11.76, 1.82, 10.06], [7.87, 7.93, 7.77], [7.68, 1.71, 5.65], [10.08, 14.27, 14.33], [11.08, 2.63, 13.94], [8.11, 1.6, 1.15], [3.71, 9.83, 10.23], [3.07, 6.89, 0.13], [8.04, 11.88, 12.97], [1.68, 14.59, 8.17], [0.02, 15.46, 4.34], [9.96, 11.24, 9.53], [11.23, 9.94, 5.85], [5.32, 14.79, 14.06], [4.72, 13.96, 5.58], [6.07, 13.6, 10.0], [11.15, 14.64, 10.14], [14.56, 7.68, 5.8], [1.02, 1.98, 10.73], [11.63, 7.53, 8.94], [13.15, 11.71, 12.77], [3.99, 2.28, 1.25], [15.34, 10.16, 4.86], [10.94, 12.58, 0.96], [8.27, 0.62, 8.12], [0.52, 3.04, 6.96], [11.35, 5.74, 6.6], [2.44, 4.9, 12.36], [4.87, 8.1, 3.81], [3.84, 1.94, 5.04], [6.37, 5.17, 13.55], [9.29, 4.64, 10.23], [5.31, 6.2, 9.78], [15.39, 8.79, 0.71], [2.33, 11.41, 2.9], [0.05, 13.05, 0.39], [2.82, 10.41, 6.73], [1.35, 3.01, 0.68], [13.41, 11.54, 3.35], [14.83, 5.87, 9.26], [14.1, 0.24, 13.3], [12.09, 0.71, 1.91]]}}, "density": {"method": "The volume that VASP's r²SCAN+rVV10 gave after the learned potential's quench.", "known_error": "It was about 4% under the measured density in 32 chalcogenide glasses and films.", "g_per_cm3": 4.66}, "thermal_conductivity": {"method": "Calculated by the harmonic theory of Allen and Feldman, in r²SCAN+rVV10 without spin, by our plane-wave PAW DFT code. That relaxed the cell's atoms again at its volume, to 0.003 eV/Å, and found its force constants by perturbation theory, at 300 eV and Γ. They were interpolated to 4×4×4 wavevectors, with the long-ranged forces of the Born charges. A mode's diffusivity sums its couplings to the others by the heat flux, and we gave that sum's delta function a Gaussian's standard deviation of 0.31 meV, which is four spacings of the lower half of the modes. The modes have Bose–Einstein statistics, and the structure is frozen at every temperature. Anharmonicity, the long free paths of sound waves, any electrons' heat and a film's interfaces are left out.", "known_error": "It usually reads low, and it failed its check on changes. For about 35 chalcogenide glasses and films at room temperature, it gave a median of about 0.75 of the measured value, and 0.6 to 1.15 for eight in ten. Most bulk selenides read about 0.7, as did Ge₂Sb₂Te₅, the best-measured film, while one laboratory's films and two Te-rich glasses mostly read high. It followed the changes among bulk Ge–Ga–Se glasses, but among like tellurides it did worse than assuming none. Other temperatures are unchecked, and many such glasses soften or crystallise below 600 K.", "at_300_k_w_per_m_k": 0.103, "along_x_y_and_z_at_300_k_w_per_m_k": [0.102, 0.105, 0.102], "by_temperature_w_per_m_k": {"100 K": 0.0948, "150 K": 0.0991, "200 K": 0.101, "250 K": 0.102, "300 K": 0.103, "400 K": 0.104, "500 K": 0.104, "600 K": 0.104}}, "dielectric_response": {"method": "Perturbation theory in r²SCAN+rVV10 by our DFT code, on one shifted k-point, with the ions' part from the harmonic modes at Γ. One soft mode can dominate that part in a cell.", "known_error": "These weren't checked against measurements, and defect levels in a quenched cell's gap can inflate them. In 99 chalcogenide cells the electronic constant was a median 6% above that of a method in VASP, and the static one 9%. In this cell, the program warned that the k-points may be too few for this response.", "electronic_dielectric_constant": 9.68, "static_dielectric_constant": 15.3, "mean_born_charges_e": {"Sb": 2.74, "Si": 1.76, "Te": -0.96}}, "run_times": ["r²SCAN+rVV10 relaxation, perturbation theory with a field and Allen–Feldman sums in our DFT code (102 atoms): 4,149 s on 16 vCPUs (AMD EPYC)."]}